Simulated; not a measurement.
{"formula": "Cs2TeCl6", "space_group": "Fm-3m", "property": "effective masses", "method": {"name": "r²SCAN+rVV10 without spin–orbit coupling or phonons, as the bare bands' conductivity masses, averaged over each edge's carriers at 300 K", "program": "The DFT code and BoltzTraP2 26.3.1", "known_error": "In our tests against HSE06 with spin–orbit coupling, r²SCAN's mean masses were 8% off for the electrons of 12 semiconductors and 13% off for the holes of nine, which were mostly too light."}, "notes": ["The distance to the next band is the least at one k-point, among the states within 0.1 eV of the edge.", "Spin–orbit coupling on its heavy atoms can change the masses markedly.", "The remaining notes are on the crystal's structure and ground state.", "The gap of a halide in r²SCAN+rVV10 is typically 25 to 35% too narrow, by our tests.", "With spin–orbit coupling a gap in r²SCAN+rVV10 is usually too narrow, so it needn't be nearer the real one than the gap without."], "structure": {"cell": {"a": 10.37}, "sites": [["Cs", "8c", 0.25, 0.25, 0.25], ["Te", "4a", 0, 0, 0], ["Cl", "24e", 0.2462, 0, 0]], "relaxed_in": "r²SCAN+rVV10", "starting_structure": "a measured one from the Crystallography Open Database"}, "values": {"electron_mass_mₑ": 0.64, "electron_density_of_states_mass_mₑ": 1.6, "effective_density_of_conduction_states_at_300_K_per_cm3": 5.2e+19, "conduction_bottom_at": "L", "distance_to_the_next_conduction_band_eV": 0.76, "hole_mass_mₑ": 2.3, "hole_density_of_states_mass_mₑ": 8.7, "effective_density_of_valence_states_at_300_K_per_cm3": 6.4e+20, "valence_top_at": "W", "distance_to_the_next_valence_band_eV": 0.98}, "ground_state": {"method": "r²SCAN+rVV10", "program": "dft", "energy_above_hull_meV_per_atom": 0, "magnetic_order": "none"}, "run_times": {"this_property": ["r²SCAN+rVV10 single point with band energies (9 atoms, 4×4×4 k-mesh, bands at 16 k-points): 7 s on 4 vCPUs (AMD EPYC).", "r²SCAN+rVV10 single point with band energies, 4 runs (9 atoms, 4×4×4 k-mesh): from 9 s (bands at 95 k-points) to 19 s (bands at 320 k-points) on 16 vCPUs (AMD EPYC), summing to 51 s.", "BoltzTraP2, band interpolation and Boltzmann transport (9 atoms, 4 bands, 298 irreducible k-points): 3 s on 4 vCPUs (Intel Xeon).", "Together these used 14 vCPU-minutes."]}}